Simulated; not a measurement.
{"formula": "Na2Sc(CO3)(PO4)", "space_group": "P2_1/m", "property": "relaxed structure and formation energy", "method": {"name": "r²SCAN", "program": "dft", "known_error": "On oxides and halides in our tests, it missed measured formation enthalpies by 0.07 eV per atom and volumes by 1% on average. Its competing phases and elements may have used any of our builds. Put on one zero, their energies agreed within 0.13 meV per atom in nine of ten, but about one magnetic run in fifty ended in another state."}, "notes": ["A learned potential took the relaxation's first steps, and DFT finished it. No distortion of lower symmetry was looked for, except any that an order of spins or orbitals brings, so the crystal may be unstable against one.", "The hull is built from a list of measured and predicted phases of these elements, in the same method. Most of those were relaxed by a learned potential and then loosely by DFT, which in a few left the potential's cell as it was.", "In our tests the cohesive energies of 22 transition metals missed by 0.4 eV per atom on average, and a compound carries its elements' errors in proportion.", "A label such as O1 counts that element's sites, in the structure's order.", "Our list of phases has no other structure of this formula, so none was compared.", "The relaxed crystal is itself among the listed phases, one from the Materials Project.", "The gap in r²SCAN is typically 20 to 30% too narrow, by our tests."], "structure": {"cell": {"a": 5.217, "b": 6.675, "c": 9.025, "beta": 90.19}, "sites": [["Na", "4f", 0.2407, 0.0033, 0.2798], ["Sc", "2e", 0.2108, 0.25, 0.8612], ["C", "2e", 0.2691, 0.25, 0.5795], ["P", "2e", 0.7095, 0.25, 0.0751], ["O", "2e", 0.0434, 0.25, 0.6402], ["O", "2e", 0.306, 0.25, 0.4432], ["O", "2e", 0.4123, 0.25, 0.0629], ["O", "2e", 0.4582, 0.25, 0.6762], ["O", "2e", 0.8207, 0.25, 0.916], ["O", "4f", 0.1998, 0.5617, 0.8435]], "relaxed_in": "r²SCAN", "before_relaxation": {"source": "a calculated one from the Materials Project", "space_group": "P2_1/m", "cell": {"a": 5.189, "b": 6.671, "c": 9.002, "beta": 90.03}, "sites": [["Na", "4f", 0.2386, 0.0036, 0.2785], ["Sc", "2e", 0.2124, 0.25, 0.8607], ["C", "2e", 0.2719, 0.25, 0.5776], ["P", "2e", 0.709, 0.25, 0.0761], ["O", "2e", 0.044, 0.25, 0.6391], ["O", "2e", 0.3094, 0.25, 0.4405], ["O", "2e", 0.4108, 0.25, 0.0648], ["O", "2e", 0.4623, 0.25, 0.675], ["O", "2e", 0.819, 0.25, 0.9164], ["O", "4f", 0.1993, 0.5621, 0.8429]]}}, "values": {"formation_energy_eV_per_atom": -2.52, "energy_above_hull_meV_per_atom": 20, "cohesive_energy_eV_per_atom": 5.61, "band_gap_eV": 5.03, "gap_is_direct": false, "least_direct_gap_eV": 5.05, "density_g_per_cm3": 2.6, "volume_Å3_per_atom": 13.1, "magnetic_order": "none", "dimensions_of_bonding": 3, "is_polar": false, "nearest_neighbours_Å": {"C–O": 1.25, "P–O": 1.53, "Sc–O": 2.09, "Na–O": 2.24}, "neighbours": {"Na": "6 O at 2.24 to 2.71 Å [1 more O at 3.15 Å]", "Sc": "6 O at 2.09 to 2.17 Å [ScO₆ octahedron, angles 61 to 112°]", "C": "3 O (1 at 1.25, 1 at 1.30 and 1 at 1.31 Å)", "P": "4 O (2 at 1.53 and 2 at 1.55 Å)", "O1 and O4": "1 C at 1.30 to 1.31 Å, 1 Sc at 2.11 to 2.17 Å and 2 Na at 2.34 to 2.36 Å", "O2": "1 C at 1.25 Å and 2 Na at 2.24 Å", "O3 and O5": "1 P at 1.55 Å, 1 Sc at 2.10 Å (P–O–Sc 124 to 126°) and 2 Na at 2.47 to 2.71 Å", "O6": "1 P at 1.53 Å, 1 Sc at 2.09 Å (P–O–Sc 141°) and 1 Na at 2.58 Å"}, "shortest_distances_of_other_pairs_Å": {"Na–Sc": 3.16, "Na–Na": 3.29}, "lowest_mixture_of_other_formulas": [{"formula": "Na3Sc(PO4)2", "space_group": "C2/c", "share_of_atoms": 0.583, "formation_energy_eV_per_atom": -2.748, "structure_is_by_analogy": true}, {"formula": "NaSc(CO3)2", "space_group": "R-3", "share_of_atoms": 0.417, "formation_energy_eV_per_atom": -2.247, "structure_is_from": "our own calculations"}], "energy_above_that_mixture_meV_per_atom": 20}, "notes_on_the_results": {"notes": ["Through its 6 O, Na shares faces with 1 Na and 1 Sc, an edge with 1 Na, and corners with 2 Sc, 3 C and 3 P. Through its 6 O, Sc shares faces with 2 Na, an edge with 1 C, and corners with 4 Na and 4 P. Through its 3 O, C shares an edge with 1 Sc, and corners with 6 Na. Through its 4 O, P shares corners with 6 Na and 4 Sc.", "The formation energy is relative to bcc Na, hcp Sc (ferromagnetic in r²SCAN, unlike the real metal; the moments lower that metal by about 40 meV per Sc atom), graphite, black P (measured enthalpies usually start from red P or else from white P, which lies higher) and O₂ molecules.", "No moments survive from a start with parallel spins.", "The band gap is indirect, from a point near k = (0.38, 0.02, 0.18) to a point near k = (0.5, 0.43, 0). The least direct gap lies at a point near k = (0.5, 0.38, −0.17). Here k is in the reciprocal axes of the conventional cell."]}, "run_times": {"relaxation_and_ground_state": ["The learned potential PET-MAD, first guess at the structure, which DFT may not use (24 atoms): 10 s on 4 vCPUs (Intel Xeon).", "r²SCAN single point, 2 runs (24 atoms): 14 s (120 k-points) and 45 s (36 k-points, spin-polarised) on 4 vCPUs.", "r²SCAN relaxation (24 atoms, 36 k-points, 6 steps): 17 s on 4 vCPUs (Intel Xeon 6975P-C).", "r²SCAN single point with band energies, 3 runs (24 atoms, 36 k-points): from 10 s (bands at 18 k-points) to 23 s (bands at 95 k-points) on 16 vCPUs (Intel Xeon), summing to 47 s.", "Together these used 18 vCPU-minutes."]}}